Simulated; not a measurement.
{"material": "amorphous Y₁O₀.₉₁N₀.₃₉ on InP", "family": "amorphous insulators on silicon, germanium and other cubic channels", "design": {"channel": "InP", "host": "Y", "guest": null, "share": 0.4, "nitrogen": 0.3}, "what": "one periodic stack of amorphous Y₁O₀.₉₁N₀.₃₉ and InP(001), with two interfaces", "formula": "In48Y61N27O63P40", "method": "A stack is periodic, with two abrupt interfaces on InP(001), and has no native oxide, interlayer, hydrogen or fixed charge. Both of the channel's faces end in In. The insulator has just enough extra anions to take the electrons of the faces' cut bonds. The insulator was melted and quenched between the faces by the learned potential PET-MAD, with every mass set to 25 u, under restraints that keep the channel whole, its back bonds free of anions, the anions apart and the film unpolarised. Then r²SCAN relaxed it for up to about eight steps at one k-point, with the channel's inner planes held, and lined up the two sides by the potentials at their atoms. The insulator's edges are medians over 6 cells of the glass alone, which PET-MAD quenched and r²SCAN relaxed. They are from PBE0 with 1/ε∞ of exact exchange, in one snapshot of PET-MAD's zero-point and 300 K vibrations. The channel's edges are HSE06's at r²SCAN's lattice, with the valence edge raised as spin–orbit coupling raises r²SCAN's. The code is our DFT code, but for the channel's lattice and spin–orbit shift and the glass's ε∞, which are VASP's.", "check_against_measurements": {"summary": "This method failed its check, against internal photoemission from one group on 12 channels and photoemission from seven groups on silicon. Between channels, a change in the insulator's conduction edge over the channel's valence edge was 0.68 eV off (root mean square), where 0.5 was allowed and predicting no change gives 0.70. A change of insulator was 0.69 eV off for electrons, against 0.64, and 0.87 for holes, against 0.92. Without silica, both were about twice as far off as predicting no change. Against internal photoemission, the conduction edges of insulators other than silica lay 0.5 eV too low on silicon, on average, and 0.5 eV too high on germanium. Barriers for holes were 0.7 eV too high on average, and Al₂O₃'s and HfO₂'s on silicon 0.9 to 2.3 eV too high. Nine of the alloy channels weren't compared, SiGe among them. The channel's gap, which the barrier for electrons subtracts, is unchecked, as are the density, the permittivity and the bonds.", "properties": {}}, "caveats": ["The potential feels no long-range field, and it sets where the ions near the interface end up, and so the interface's dipole. Melting eight pairs again in r²SCAN moved their mean barriers by up to 0.7 eV, and the standard errors leave that out.", "A stack has a gap if r²SCAN gives it over 0.3 eV at its one k-point. The others are averaged in, and the mean is unsound if they are the majority.", "By our own rule, a cell is partly crystallised if its cations' strongest Bragg peak is over half a perfect crystal's. Glassy ones have 0.15 to 0.4 of it, and some lie between.", "The hybrid's gaps of these glasses can miss those of real films by about 2 eV either way. Silica's is 9.9 eV against a measured 8.9 (Afanas'ev and Stesmans, 2000)."], "caution": "Some of these results are doubtful; see the notes after them.", "this_stack": {"electron_barrier_ev": 1.966, "hole_barrier_ev": 0.145, "r2scan_gap_at_one_k_point_ev": 0.705}, "mean_of_all_stacks": {"electron_barrier_ev": 1.646, "hole_barrier_ev": 0.465, "percent_with_a_gap": 80.0}, "partly_crystallised": false, "strongest_bragg_peak_of_the_cations": 0.298, "mean_atom_of_the_channel_faces": {"bonds_to_insulator_anions": 1.938, "bonds_to_insulator_cations": 0.062, "bonds_along_the_face": 0.0, "share_with_under_four_bonds": 0.188}, "largest_force_left_ev_angstrom": 0.775, "quench_ps": 13.8, "structure_from_learned_potential": {"lattice_angstrom": [[11.81, 0.0, 0.0], [0.0, 11.81, 0.0], [0.0, 0.0, 34.677]], "sites_fractional": [["In", 0.9542, 0.9732, 0.4269], ["In", 0.3005, 0.3077, 0.4183], ["In", 0.0117, 0.5335, 0.4294], ["In", 0.2413, 0.7538, 0.4378], ["In", 0.5596, 0.0474, 0.4239], ["In", 0.7665, 0.2428, 0.4265], ["In", 0.5056, 0.5178, 0.4199], ["In", 0.7364, 0.7342, 0.421], ["P", 0.1214, 0.3805, 0.3873], ["P", 0.3834, 0.1285, 0.3881], ["P", 0.1205, 0.8761, 0.3893], ["P", 0.369, 0.642, 0.3836], ["P", 0.6336, 0.3742, 0.3849], ["P", 0.8753, 0.1205, 0.3805], ["P", 0.618, 0.8776, 0.384], ["P", 0.8773, 0.6243, 0.3805], ["In", 0.0043, 0.2519, 0.341], ["In", 0.248, 0.9992, 0.3434], ["In", 0.0053, 0.7549, 0.3407], ["In", 0.2511, 0.5058, 0.3415], ["In", 0.505, 0.2535, 0.3404], ["In", 0.7477, 0.9974, 0.3389], ["In", 0.4961, 0.7507, 0.3393], ["In", 0.7506, 0.4977, 0.3397], ["P", 0.125, 0.125, 0.298], ["P", 0.375, 0.375, 0.298], ["P", 0.125, 0.625, 0.298], ["P", 0.375, 0.875, 0.298], ["P", 0.625, 0.125, 0.298], ["P", 0.875, 0.375, 0.298], ["P", 0.625, 0.625, 0.298], ["P", 0.875, 0.875, 0.298], ["In", 0.0, 0.0, 0.2554], ["In", 0.25, 0.25, 0.2554], ["In", 0.0, 0.5, 0.2554], ["In", 0.25, 0.75, 0.2554], ["In", 0.5, 0.0, 0.2554], ["In", 0.75, 0.25, 0.2554], ["In", 0.5, 0.5, 0.2554], ["In", 0.75, 0.75, 0.2554], ["P", 0.125, 0.375, 0.2129], ["P", 0.375, 0.125, 0.2129], ["P", 0.125, 0.875, 0.2129], ["P", 0.375, 0.625, 0.2129], ["P", 0.625, 0.375, 0.2129], ["P", 0.875, 0.125, 0.2129], ["P", 0.625, 0.875, 0.2129], ["P", 0.875, 0.625, 0.2129], ["In", 0.0, 0.25, 0.1703], ["In", 0.25, 0.0, 0.1703], ["In", 0.0, 0.75, 0.1703], ["In", 0.25, 0.5, 0.1703], ["In", 0.5, 0.25, 0.1703], ["In", 0.75, 0.0, 0.1703], ["In", 0.5, 0.75, 0.1703], ["In", 0.75, 0.5, 0.1703], ["P", 0.125, 0.125, 0.1277], ["P", 0.375, 0.375, 0.1277], ["P", 0.125, 0.625, 0.1277], ["P", 0.375, 0.875, 0.1277], ["P", 0.625, 0.125, 0.1277], ["P", 0.875, 0.375, 0.1277], ["P", 0.625, 0.625, 0.1277], ["P", 0.875, 0.875, 0.1277], ["In", 0.9932, 0.0075, 0.085], ["In", 0.2528, 0.2454, 0.0844], ["In", 0.0022, 0.4933, 0.0835], ["In", 0.2568, 0.742, 0.0871], ["In", 0.4954, 0.0052, 0.0847], ["In", 0.7513, 0.2563, 0.0807], ["In", 0.5068, 0.4955, 0.0849], ["In", 0.747, 0.7536, 0.085], ["P", 0.131, 0.3638, 0.0379], ["P", 0.3769, 0.1282, 0.0377], ["P", 0.1307, 0.8754, 0.049], ["P", 0.3778, 0.617, 0.0427], ["P", 0.626, 0.3861, 0.0357], ["P", 0.8838, 0.1296, 0.0342], ["P", 0.6235, 0.8854, 0.041], ["P", 0.8591, 0.6143, 0.0419], ["In", 0.0459, 0.2206, 0.9874], ["In", 0.2579, 0.9812, 0.0009], ["In", 0.0055, 0.7393, 0.0151], ["In", 0.2912, 0.4595, 0.0001], ["In", 0.4984, 0.2613, 0.9909], ["In", 0.7072, 0.046, 0.999], ["In", 0.4917, 0.7574, 0.0022], ["In", 0.7108, 0.5423, 0.9869], ["O", 0.6035, 0.2037, 0.5915], ["O", 0.3547, 0.8477, 0.9747], ["O", 0.3403, 0.1317, 0.8957], ["N", 0.6273, 0.4067, 0.5227], ["Y", 0.5961, 0.8197, 0.5961], ["Y", 0.9801, 0.5461, 0.8333], ["Y", 0.7089, 0.096, 0.6384], ["O", 0.4974, 0.7067, 0.6346], ["O", 0.1599, 0.6015, 0.4505], ["O", 0.8308, 0.4909, 0.9462], ["Y", 0.5819, 0.0491, 0.7237], ["Y", 0.1923, 0.317, 0.8089], ["O", 0.1166, 0.1596, 0.5391], ["Y", 0.6231, 0.0229, 0.8164], ["N", 0.397, 0.408, 0.4549], ["O", 0.8078, 0.9597, 0.8208], ["Y", 0.4535, 0.796, 0.7823], ["Y", 0.4175, 0.5386, 0.8308], ["Y", 0.2642, 0.2639, 0.5474], ["Y", 0.1582, 0.0926, 0.9016], ["O", 0.8801, 0.0214, 0.6267], ["O", 0.9766, 0.1901, 0.7051], ["Y", 0.9255, 0.8555, 0.597], ["Y", 0.7598, 0.3113, 0.5751], ["Y", 0.7794, 0.0427, 0.5142], ["O", 0.3521, 0.2576, 0.6025], ["N", 0.0639, 0.2672, 0.93], ["Y", 0.0387, 0.817, 0.7589], ["N", 0.5751, 0.6702, 0.8086], ["O", 0.0787, 0.6612, 0.7294], ["O", 0.1167, 0.0516, 0.9687], ["O", 0.9208, 0.5956, 0.4767], ["O", 0.8803, 0.4499, 0.5501], ["O", 0.7781, 0.9553, 0.9485], ["O", 0.8378, 0.8529, 0.4532], ["Y", 0.6114, 0.5655, 0.7559], ["O", 0.1921, 0.8718, 0.4845], ["O", 0.4602, 0.7113, 0.7219], ["N", 0.3614, 0.9241, 0.8229], ["N", 0.6155, 0.1562, 0.9628], ["O", 0.2615, 0.185, 0.7707], ["Y", 0.4402, 0.2859, 0.8928], ["Y", 0.6786, 0.812, 0.9227], ["Y", 0.9846, 0.2607, 0.5074], ["Y", 0.1841, 0.4121, 0.9154], ["N", 0.0709, 0.4564, 0.7848], ["O", 0.4047, 0.478, 0.6246], ["Y", 0.6733, 0.3787, 0.6707], ["O", 0.2401, 0.5587, 0.952], ["Y", 0.2188, 0.1185, 0.7104], ["Y", 0.1919, 0.9173, 0.6243], ["O", 0.1171, 0.9818, 0.7403], ["N", 0.0202, 0.8147, 0.6504], ["Y", 0.0672, 0.5456, 0.5599], ["N", 0.8714, 0.1769, 0.548], ["O", 0.9497, 0.5508, 0.6738], ["O", 0.6399, 0.605, 0.453], ["Y", 0.4333, 0.57, 0.6803], ["Y", 0.9224, 0.5422, 0.7418], ["Y", 0.8545, 0.7244, 0.6782], ["O", 0.8185, 0.269, 0.6362], ["Y", 0.0107, 0.1391, 0.5997], ["Y", 0.2174, 0.55, 0.7548], ["O", 0.3013, 0.6687, 0.7977], ["N", 0.3921, 0.3712, 0.9546], ["O", 0.8549, 0.2199, 0.7982], ["N", 0.4203, 0.1978, 0.5245], ["Y", 0.6854, 0.581, 0.8559], ["N", 0.6569, 0.1397, 0.4623], ["Y", 0.6864, 0.099, 0.9083], ["Y", 0.7043, 0.3033, 0.8266], ["Y", 0.9289, 0.8237, 0.85], ["O", 0.9765, 0.9898, 0.8895], ["N", 0.7636, 0.6449, 0.7287], ["O", 0.1154, 0.1489, 0.8389], ["O", 0.293, 0.3742, 0.8648], ["N", 0.2218, 0.9071, 0.8993], ["Y", 0.7598, 0.7995, 0.7696], ["Y", 0.7783, 0.5866, 0.5864], ["O", 0.887, 0.8598, 0.7242], ["O", 0.0294, 0.4799, 0.8928], ["O", 0.3322, 0.4233, 0.7844], ["N", 0.817, 0.4492, 0.851], ["Y", 0.2275, 0.7538, 0.9367], ["O", 0.0786, 0.3041, 0.6226], ["Y", 0.4774, 0.3176, 0.7597], ["Y", 0.7794, 0.4793, 0.4934], ["Y", 0.8677, 0.7441, 0.5076], ["O", 0.1677, 0.5445, 0.611], ["Y", 0.8918, 0.3585, 0.9057], ["O", 0.145, 0.4054, 0.5212], ["O", 0.8705, 0.3437, 0.462], ["Y", 0.3187, 0.8103, 0.5265], ["O", 0.5375, 0.4444, 0.7115], ["Y", 0.5375, 0.6059, 0.5134], ["O", 0.82, 0.199, 0.8801], ["O", 0.0565, 0.6971, 0.8715], ["Y", 0.1271, 0.6473, 0.6655], ["N", 0.0285, 0.7664, 0.9572], ["O", 0.3296, 0.946, 0.5706], ["N", 0.5999, 0.9129, 0.7669], ["N", 0.2556, 0.5218, 0.6912], ["N", 0.5496, 0.9745, 0.6309], ["Y", 0.0776, 0.9865, 0.5177], ["O", 0.402, 0.4991, 0.5432], ["O", 0.0892, 0.8856, 0.8157], ["O", 0.763, 0.0619, 0.6997], ["N", 0.8014, 0.7193, 0.8892], ["O", 0.8174, 0.3795, 0.7145], ["Y", 0.5287, 0.2862, 0.4863], ["O", 0.0744, 0.9613, 0.5796], ["Y", 0.2114, 0.0243, 0.8001], ["O", 0.5971, 0.9438, 0.8862], ["O", 0.3114, 0.2576, 0.6839], ["O", 0.7176, 0.6537, 0.5307], ["N", 0.9129, 0.7032, 0.7975], ["Y", 0.8124, 0.2065, 0.7394], ["O", 0.5834, 0.1909, 0.864], ["Y", 0.5049, 0.3778, 0.5813], ["O", 0.9045, 0.9099, 0.5308], ["N", 0.6668, 0.4536, 0.6116], ["O", 0.9673, 0.0813, 0.4757], ["Y", 0.4321, 0.1537, 0.6525], ["O", 0.4732, 0.7311, 0.5547], ["O", 0.5292, 0.48, 0.8822], ["Y", 0.2241, 0.7731, 0.8469], ["O", 0.9425, 0.6842, 0.564], ["O", 0.3792, 0.6866, 0.4795], ["Y", 0.4917, 0.0645, 0.5647], ["Y", 0.248, 0.3839, 0.6438], ["N", 0.5926, 0.6645, 0.9599], ["O", 0.7671, 0.7535, 0.619], ["O", 0.6384, 0.9626, 0.5463], ["Y", 0.943, 0.6323, 0.9213], ["N", 0.5766, 0.4235, 0.7987], ["N", 0.3829, 0.0198, 0.6963], ["Y", 0.3478, 0.6293, 0.5948], ["Y", 0.9267, 0.1041, 0.8391], ["Y", 0.9689, 0.9431, 0.9478], ["O", 0.1223, 0.0626, 0.6534], ["Y", 0.2748, 0.5271, 0.4944], ["Y", 0.3985, 0.9561, 0.8848], ["N", 0.3482, 0.6737, 0.888], ["O", 0.2792, 0.7619, 0.645], ["Y", 0.434, 0.8453, 0.6742], ["N", 0.6163, 0.1723, 0.7708], ["Y", 0.4427, 0.5647, 0.9288], ["Y", 0.9612, 0.0032, 0.6874], ["O", 0.5907, 0.2112, 0.677], ["O", 0.2193, 0.6595, 0.543], ["Y", 0.957, 0.3426, 0.6689]]}, "structure_after_r2scan": {"lattice_angstrom": [[11.81, 0.0, 0.0], [0.0, 11.81, 0.0], [0.0, 0.0, 34.677]], "sites_fractional": [["In", 0.9588, 0.9664, 0.4296], ["In", 0.3042, 0.3071, 0.4189], ["In", 0.0163, 0.5333, 0.4301], ["In", 0.2467, 0.7471, 0.4394], ["In", 0.5616, 0.0433, 0.4248], ["In", 0.768, 0.2357, 0.4286], ["In", 0.508, 0.5197, 0.4219], ["In", 0.7404, 0.7312, 0.4238], ["P", 0.1231, 0.3794, 0.3878], ["P", 0.3864, 0.1275, 0.3879], ["P", 0.1226, 0.8716, 0.3906], ["P", 0.3714, 0.6418, 0.3843], ["P", 0.6364, 0.3731, 0.3864], ["P", 0.8793, 0.1153, 0.3823], ["P", 0.6222, 0.8734, 0.385], ["P", 0.8793, 0.6237, 0.3816], ["In", 0.0038, 0.2505, 0.3418], ["In", 0.2476, 0.9985, 0.3443], ["In", 0.0053, 0.7551, 0.3414], ["In", 0.2516, 0.506, 0.3422], ["In", 0.5071, 0.2546, 0.3413], ["In", 0.7491, 0.9977, 0.34], ["In", 0.4975, 0.7514, 0.3398], ["In", 0.7513, 0.4975, 0.3406], ["P", 0.125, 0.125, 0.298], ["P", 0.375, 0.375, 0.298], ["P", 0.125, 0.625, 0.298], ["P", 0.375, 0.875, 0.298], ["P", 0.625, 0.125, 0.298], ["P", 0.875, 0.375, 0.298], ["P", 0.625, 0.625, 0.298], ["P", 0.875, 0.875, 0.298], ["In", 0.0, 0.0, 0.2554], ["In", 0.25, 0.25, 0.2554], ["In", 0.0, 0.5, 0.2554], ["In", 0.25, 0.75, 0.2554], ["In", 0.5, 0.0, 0.2554], ["In", 0.75, 0.25, 0.2554], ["In", 0.5, 0.5, 0.2554], ["In", 0.75, 0.75, 0.2554], ["P", 0.125, 0.375, 0.2129], ["P", 0.375, 0.125, 0.2129], ["P", 0.125, 0.875, 0.2129], ["P", 0.375, 0.625, 0.2129], ["P", 0.625, 0.375, 0.2129], ["P", 0.875, 0.125, 0.2129], ["P", 0.625, 0.875, 0.2129], ["P", 0.875, 0.625, 0.2129], ["In", 0.0, 0.25, 0.1703], ["In", 0.25, 0.0, 0.1703], ["In", 0.0, 0.75, 0.1703], ["In", 0.25, 0.5, 0.1703], ["In", 0.5, 0.25, 0.1703], ["In", 0.75, 0.0, 0.1703], ["In", 0.5, 0.75, 0.1703], ["In", 0.75, 0.5, 0.1703], ["P", 0.125, 0.125, 0.1277], ["P", 0.375, 0.375, 0.1277], ["P", 0.125, 0.625, 0.1277], ["P", 0.375, 0.875, 0.1277], ["P", 0.625, 0.125, 0.1277], ["P", 0.875, 0.375, 0.1277], ["P", 0.625, 0.625, 0.1277], ["P", 0.875, 0.875, 0.1277], ["In", 0.9959, 0.0056, 0.0835], ["In", 0.2527, 0.2432, 0.0824], ["In", 0.0023, 0.4933, 0.0834], ["In", 0.2529, 0.746, 0.0857], ["In", 0.4929, 0.0052, 0.0827], ["In", 0.7501, 0.2559, 0.0812], ["In", 0.5056, 0.495, 0.0849], ["In", 0.7471, 0.7535, 0.0853], ["P", 0.1293, 0.3671, 0.038], ["P", 0.3678, 0.1189, 0.0346], ["P", 0.1327, 0.8784, 0.0453], ["P", 0.3736, 0.6128, 0.0437], ["P", 0.6233, 0.382, 0.0368], ["P", 0.8793, 0.1348, 0.0369], ["P", 0.626, 0.8832, 0.0414], ["P", 0.8533, 0.609, 0.0436], ["In", 0.0343, 0.2274, 0.9886], ["In", 0.2504, 0.9777, 0.9879], ["In", 0.9985, 0.7366, 0.0175], ["In", 0.2944, 0.4537, 0.9991], ["In", 0.4976, 0.2544, 0.9921], ["In", 0.7139, 0.0435, 0.9991], ["In", 0.4955, 0.7486, 0.0047], ["In", 0.7073, 0.5354, 0.988], ["O", 0.6071, 0.1906, 0.592], ["O", 0.3607, 0.8326, 0.9782], ["O", 0.3369, 0.1192, 0.8973], ["N", 0.6315, 0.3956, 0.5232], ["Y", 0.5964, 0.8098, 0.6], ["Y", 0.9707, 0.5384, 0.833], ["Y", 0.7086, 0.0828, 0.638], ["O", 0.4964, 0.6934, 0.6372], ["O", 0.165, 0.5959, 0.452], ["O", 0.827, 0.4833, 0.9478], ["Y", 0.5936, 0.0346, 0.7222], ["Y", 0.1862, 0.3006, 0.8078], ["O", 0.1225, 0.1471, 0.5421], ["Y", 0.617, 0.0188, 0.8153], ["N", 0.4017, 0.4064, 0.4554], ["O", 0.7984, 0.9598, 0.8245], ["Y", 0.4524, 0.7782, 0.7858], ["Y", 0.4216, 0.4993, 0.8255], ["Y", 0.2676, 0.2555, 0.5487], ["Y", 0.1522, 0.1015, 0.9031], ["O", 0.8783, 0.0062, 0.6275], ["O", 0.9753, 0.1851, 0.7092], ["Y", 0.9337, 0.843, 0.5999], ["Y", 0.7631, 0.298, 0.5759], ["Y", 0.7925, 0.0273, 0.5161], ["O", 0.3527, 0.2393, 0.6039], ["N", 0.0614, 0.2702, 0.9306], ["Y", 0.0283, 0.8032, 0.7592], ["N", 0.5889, 0.6636, 0.8059], ["O", 0.0702, 0.6459, 0.7305], ["O", 0.0908, 0.0643, 0.9735], ["O", 0.9261, 0.5872, 0.4781], ["O", 0.8853, 0.4362, 0.5518], ["O", 0.7838, 0.9532, 0.9497], ["O", 0.8404, 0.8472, 0.4571], ["Y", 0.6059, 0.5516, 0.7536], ["O", 0.2026, 0.861, 0.4861], ["O", 0.4569, 0.6873, 0.7266], ["N", 0.3413, 0.9001, 0.8287], ["N", 0.6165, 0.1519, 0.9639], ["O", 0.2567, 0.1648, 0.7708], ["Y", 0.4327, 0.271, 0.8947], ["Y", 0.6784, 0.8103, 0.9265], ["Y", 0.99, 0.2464, 0.5093], ["Y", 0.1776, 0.4102, 0.9136], ["N", 0.0651, 0.4439, 0.7864], ["O", 0.4039, 0.4616, 0.6261], ["Y", 0.6679, 0.3609, 0.6701], ["O", 0.2413, 0.5504, 0.9507], ["Y", 0.2024, 0.1094, 0.7105], ["Y", 0.1858, 0.902, 0.6391], ["O", 0.1008, 0.9728, 0.7427], ["N", 0.0213, 0.8041, 0.6561], ["Y", 0.0724, 0.5328, 0.5608], ["N", 0.8756, 0.1641, 0.5495], ["O", 0.9444, 0.5364, 0.673], ["O", 0.6436, 0.6024, 0.4548], ["Y", 0.4241, 0.5565, 0.6813], ["Y", 0.9166, 0.5264, 0.7412], ["Y", 0.8495, 0.7144, 0.6801], ["O", 0.8166, 0.2547, 0.6374], ["Y", 0.0159, 0.1232, 0.6025], ["Y", 0.2106, 0.5352, 0.7559], ["O", 0.3025, 0.6421, 0.8017], ["N", 0.3953, 0.3672, 0.9555], ["O", 0.8433, 0.2184, 0.8008], ["N", 0.4249, 0.198, 0.524], ["Y", 0.6829, 0.5854, 0.8572], ["N", 0.6601, 0.1302, 0.4646], ["Y", 0.6805, 0.0918, 0.9089], ["Y", 0.6917, 0.3018, 0.8267], ["Y", 0.9244, 0.8189, 0.8503], ["O", 0.9777, 0.9836, 0.8874], ["N", 0.761, 0.6297, 0.7294], ["O", 0.1106, 0.1401, 0.8393], ["O", 0.2917, 0.3645, 0.864], ["N", 0.2008, 0.9243, 0.9224], ["Y", 0.7473, 0.7783, 0.7719], ["Y", 0.7854, 0.5733, 0.5894], ["O", 0.8746, 0.8475, 0.7262], ["O", 0.0232, 0.4744, 0.8915], ["O", 0.3238, 0.3999, 0.781], ["N", 0.8061, 0.4468, 0.852], ["Y", 0.2203, 0.7456, 0.9438], ["O", 0.0802, 0.2884, 0.626], ["Y", 0.4662, 0.2977, 0.7528], ["Y", 0.787, 0.4681, 0.4961], ["Y", 0.8741, 0.7327, 0.5109], ["O", 0.1696, 0.5262, 0.6119], ["Y", 0.8849, 0.3547, 0.9058], ["O", 0.1495, 0.3934, 0.5219], ["O", 0.8739, 0.3292, 0.4649], ["Y", 0.3316, 0.7969, 0.5276], ["O", 0.5329, 0.4302, 0.7093], ["Y", 0.545, 0.5923, 0.516], ["O", 0.8173, 0.1934, 0.8833], ["O", 0.0523, 0.6917, 0.8736], ["Y", 0.1223, 0.627, 0.6663], ["N", 0.019, 0.751, 0.9596], ["O", 0.3634, 0.9413, 0.5636], ["N", 0.5882, 0.9033, 0.7673], ["N", 0.2479, 0.5015, 0.6931], ["N", 0.559, 0.9542, 0.6414], ["Y", 0.0913, 0.9722, 0.5221], ["O", 0.4046, 0.486, 0.5446], ["O", 0.0882, 0.8652, 0.8165], ["O", 0.767, 0.0573, 0.7009], ["N", 0.796, 0.7187, 0.8911], ["O", 0.8112, 0.3693, 0.7148], ["Y", 0.5327, 0.2819, 0.4851], ["O", 0.0914, 0.9446, 0.5848], ["Y", 0.2015, 0.0082, 0.8014], ["O", 0.5822, 0.9357, 0.8921], ["O", 0.3214, 0.2388, 0.6876], ["O", 0.7263, 0.6378, 0.5328], ["N", 0.9049, 0.6961, 0.7995], ["Y", 0.8107, 0.2016, 0.7416], ["O", 0.5795, 0.1889, 0.8651], ["Y", 0.5073, 0.3649, 0.5822], ["O", 0.9194, 0.897, 0.5343], ["N", 0.6686, 0.4413, 0.6117], ["O", 0.9775, 0.0672, 0.4789], ["Y", 0.424, 0.1251, 0.6513], ["O", 0.4797, 0.7145, 0.5576], ["O", 0.5226, 0.4858, 0.8804], ["Y", 0.2218, 0.7485, 0.8463], ["O", 0.9486, 0.6717, 0.5666], ["O", 0.3892, 0.6742, 0.481], ["Y", 0.5017, 0.0601, 0.5594], ["Y", 0.2504, 0.3642, 0.6463], ["N", 0.5917, 0.6566, 0.961], ["O", 0.7698, 0.7413, 0.6204], ["O", 0.654, 0.9521, 0.5507], ["Y", 0.9354, 0.6255, 0.9213], ["N", 0.5607, 0.4063, 0.795], ["N", 0.3334, 0.9865, 0.6843], ["Y", 0.3487, 0.6144, 0.5963], ["Y", 0.9182, 0.1014, 0.8409], ["Y", 0.9824, 0.9331, 0.9455], ["O", 0.1017, 0.0567, 0.657], ["Y", 0.2794, 0.5182, 0.496], ["Y", 0.3862, 0.9253, 0.8909], ["N", 0.3469, 0.7119, 0.8962], ["O", 0.2785, 0.7367, 0.6475], ["Y", 0.4352, 0.8276, 0.6774], ["N", 0.6126, 0.1596, 0.7691], ["Y", 0.4384, 0.5709, 0.927], ["Y", 0.9495, 0.9945, 0.6907], ["O", 0.5813, 0.1938, 0.6773], ["O", 0.2242, 0.6472, 0.5442], ["Y", 0.9537, 0.3309, 0.67]]}, "definitions": "The barrier for holes is the channel's valence edge less the insulator's, and that for electrons is the insulator's conduction edge less the channel's. By our own rule, the glass's valence edge passes over one filled level for every 20 anions, which in oxides usually puts it 0.2 to 0.7 eV under the highest, and with nitrogen can put it further. Its conduction edge passes over up to as many empty levels that are spread over fewer than ten atoms.", "notes_on_the_results": {"caveats": ["Half or more of this design's stacks partly crystallised, so its mean barriers aren't those of a wholly amorphous insulator."]}, "run_times": ["r²SCAN and HSE06 on the channel's crystal in our DFT code (8 atoms): 28 s on 16 vCPUs (AMD EPYC).", "melt, quench and vibrations of the glass with PET-MAD, 6 runs (99 atoms): 997 to 1,136 s each on 4 vCPUs (Intel Xeon).", "r²SCAN relaxation of the glass in our DFT code, 6 runs (99 atoms): 90 to 743 s each on 16 vCPUs (AMD EPYC).", "levels of the glass in our DFT code, once with HSE06 and twice with dielectric-dependent PBE0, 6 runs (99 atoms): 201 to 365 s each on 16 vCPUs (AMD EPYC).", "melt and quench of the insulator on the channel with PET-MAD, 10 runs (239 atoms): 872 to 1,467 s each on 16 vCPUs (AMD EPYC).", "r²SCAN relaxation of the stack in our DFT code, 10 runs (239 atoms): 230 to 453 s each on 16 vCPUs (AMD EPYC)."]}